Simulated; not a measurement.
{"material": "amorphous Si₀.₆Ge₀.₄O₂ on monolayer MoSe₂", "family": "amorphous insulators on monolayer channels", "design": {"channel": "MoSe2", "host": "Si", "guest": "Ge", "share": 0.4, "nitrogen": 0}, "what": "one periodic stack of amorphous Si₀.₆Ge₀.₄O₂ and monolayer MoSe₂, with two interfaces", "formula": "Mo12Ge18H8O94Se24Si27", "method": "A stack is periodic, with one perfect trigonal prismatic sheet of 12 formula units between the two faces of a film of the insulator. The film was melted and quenched alone by the learned potential PET-MAD, with every mass set to 25 u, and four hydrogens on each face, which extra anions balance (two H₂O in an oxide). Restraints kept it within 21 Å, the anions apart, and each hydrogen on an anion near its face. That potential, with D3's dispersion, laid the sheet on the film and set the stack's height. Then r²SCAN+rVV10 relaxed its atoms for up to about eight steps at Γ, and r²SCAN at one other k-point lined up the sheet and the film's middle by the potentials at their atoms. The insulator's edges are medians over 6 cells of the glass alone, which PET-MAD quenched and r²SCAN relaxed. They are from PBE0 with 1/ε∞ of exact exchange, in one snapshot of PET-MAD's zero-point and 300 K vibrations. The sheet is cut from the 2H crystal, as r²SCAN+rVV10 relaxes that. Its edges are the free sheet's in HSE06, each moved as spin–orbit coupling moves r²SCAN's. The code is our DFT code, but for the crystal, the spin–orbit shifts and the glass's ε∞, which are VASP's.", "check_against_measurements": {"summary": "This method failed its check, against 20 barriers for holes by photoemission on MoS₂ and WS₂ of one or more layers. A change of insulator was 1.31 eV off (root mean square), where 0.5 was allowed and predicting no change gives 1.28. The values were 1.0 eV off, and the worst, one each of TiO₂ and ZnO, 2.5 eV. Three changes of channel on silica were 0.95 eV off, against 0.57. Six conduction edges by internal photoemission were from 0.4 eV too low to 1.4 eV too high. These figures are from before hydrogen was tethered to the anions in the melt. The channel's gap, which the barrier for electrons subtracts, is unchecked, as are the density, the permittivity and the bonds.", "properties": {}}, "caveats": ["The barriers rest on the dipoles of the film's faces, which the potential and the assumed amount of hydrogen set, and the standard errors leave that out. The potential feels no long-range field, and nothing keeps a film unpolarised. So a stack's barriers are for the film's middle, between faces whose own can differ by 2 eV. An insulator that is grown on a sheet may meet it quite differently, and its screening of the sheet's gap isn't included.", "A stack has a gap if r²SCAN gives it over 0.3 eV at its one k-point. The others are averaged in, and the mean is unsound if they are the majority.", "By our own rule, a cell is partly crystallised if its cations' strongest Bragg peak is over half a perfect crystal's. Glassy ones have 0.15 to 0.4 of it, and some lie between.", "The hybrid's gaps of these glasses can miss those of real films by about 2 eV either way. Silica's is 9.9 eV against a measured 8.9 (Afanas'ev and Stesmans, 2000).", "The quick quench leaves defects in some films, such as molecules of water, or silicon with under four anions."], "this_stack": {"electron_barrier_ev": 0.256, "hole_barrier_ev": 6.487, "r2scan_gap_at_one_k_point_ev": 0.945}, "mean_of_all_stacks": {"electron_barrier_ev": 1.932, "hole_barrier_ev": 4.81, "percent_with_a_gap": 68.75}, "partly_crystallised": false, "strongest_bragg_peak_of_the_cations": 0.283, "closest_pair_across_without_hydrogen": {"atoms": "Se–O", "angstrom": 3.02}, "hydrogens_on_no_anion": 0, "oxygens_with_two_or_more_hydrogens": 0, "silicons_with_under_four_anions": 0, "quench_ps": 14.1, "structure_from_learned_potential": {"lattice_angstrom": [[11.46, 0.0, 0.0], [-5.73, 9.924, 0.0], [0.0, 0.0, 27.515]], "sites_fractional": [["Mo", 0.1557, 0.6662, 0.0568], ["Se", 0.8219, 0.3319, 0.9963], ["Se", 0.822, 0.3334, 0.1163], ["Mo", 0.3223, 0.9992, 0.0565], ["Se", 0.9895, 0.6671, 0.9964], ["Se", 0.9879, 0.6651, 0.1167], ["Mo", 0.1556, 0.1664, 0.0572], ["Se", 0.8223, 0.8332, 0.9967], ["Se", 0.8216, 0.8315, 0.1173], ["Mo", 0.3218, 0.5, 0.0573], ["Se", 0.9873, 0.1638, 0.9976], ["Se", 0.9888, 0.1668, 0.1173], ["Mo", 0.4888, 0.832, 0.0572], ["Se", 0.1559, 0.5002, 0.9967], ["Se", 0.1542, 0.4995, 0.1169], ["Mo", 0.4892, 0.3336, 0.0568], ["Se", 0.155, 0.9997, 0.9967], ["Se", 0.1557, 0.9994, 0.1171], ["Mo", 0.6548, 0.6669, 0.0565], ["Se", 0.322, 0.3333, 0.997], ["Se", 0.3231, 0.3334, 0.1174], ["Mo", 0.8214, 0.998, 0.0574], ["Se", 0.4873, 0.6659, 0.9972], ["Se", 0.4891, 0.6658, 0.1175], ["Mo", 0.6556, 0.1654, 0.057], ["Se", 0.3228, 0.8326, 0.9965], ["Se", 0.3219, 0.8331, 0.117], ["Mo", 0.8222, 0.4996, 0.0563], ["Se", 0.4897, 0.1665, 0.9966], ["Se", 0.489, 0.1671, 0.1163], ["Mo", 0.9884, 0.8326, 0.057], ["Se", 0.6552, 0.4998, 0.9962], ["Se", 0.6563, 0.5009, 0.1156], ["Mo", 0.9892, 0.3329, 0.0565], ["Se", 0.6555, 0.9984, 0.9969], ["Se", 0.6556, 0.9988, 0.1169], ["O", 0.5096, 0.9204, 0.6214], ["Ge", 0.4349, 0.665, 0.337], ["Ge", 0.8166, 0.6678, 0.3368], ["O", 0.0054, 0.41, 0.4915], ["O", 0.7388, 0.4141, 0.6664], ["O", 0.207, 0.194, 0.5294], ["O", 0.2645, 0.7128, 0.6184], ["O", 0.613, 0.0999, 0.2136], ["Si", 0.733, 0.8692, 0.3489], ["Si", 0.6246, 0.3683, 0.5055], ["O", 0.1938, 0.5119, 0.5598], ["O", 0.4705, 0.3385, 0.5041], ["Si", 0.3485, 0.5563, 0.4429], ["O", 0.4221, 0.7296, 0.8022], ["O", 0.1009, 0.0693, 0.757], ["O", 0.8426, 0.0171, 0.3724], ["O", 0.2497, 0.5551, 0.869], ["Si", 0.8816, 0.7671, 0.83], ["O", 0.9467, 0.8889, 0.6777], ["O", 0.3832, 0.5528, 0.3863], ["O", 0.4985, 0.6987, 0.6333], ["O", 0.9071, 0.7301, 0.5304], ["O", 0.9791, 0.8189, 0.223], ["O", 0.2245, 0.5911, 0.448], ["Si", 0.2206, 0.0411, 0.3275], ["Si", 0.6413, 0.7581, 0.6032], ["O", 0.2242, 0.5086, 0.2345], ["O", 0.5088, 0.0422, 0.7911], ["Ge", 0.0704, 0.7945, 0.2686], ["Si", 0.6719, 0.2574, 0.2304], ["O", 0.3045, 0.4097, 0.4676], ["Si", 0.918, 0.9807, 0.6407], ["O", 0.7494, 0.747, 0.3722], ["O", 0.3532, 0.1835, 0.3189], ["O", 0.5702, 0.2534, 0.3736], ["O", 0.0916, 0.0626, 0.3271], ["O", 0.9851, 0.5977, 0.4432], ["Ge", 0.7208, 0.4921, 0.7986], ["O", 0.9402, 0.1152, 0.67], ["O", 0.8315, 0.3079, 0.2426], ["Ge", 0.3146, 0.6797, 0.7517], ["O", 0.8072, 0.906, 0.2943], ["O", 0.432, 0.0824, 0.8783], ["O", 0.4844, 0.6079, 0.2864], ["O", 0.5289, 0.4658, 0.223], ["O", 0.2636, 0.886, 0.8213], ["O", 0.6329, 0.0776, 0.4141], ["Ge", 0.5539, 0.0704, 0.4689], ["O", 0.9878, 0.7571, 0.3251], ["Ge", 0.8342, 0.3518, 0.8156], ["O", 0.13, 0.6817, 0.5226], ["O", 0.9263, 0.6321, 0.621], ["O", 0.7618, 0.9009, 0.6237], ["O", 0.7745, 0.2024, 0.7827], ["O", 0.9693, 0.3883, 0.6676], ["O", 0.7341, 0.6278, 0.2806], ["O", 0.5154, 0.6749, 0.883], ["O", 0.6209, 0.2235, 0.5012], ["Si", 0.3898, 0.1879, 0.6556], ["Ge", 0.5956, 0.077, 0.6477], ["O", 0.574, 0.8238, 0.3509], ["O", 0.38, 0.0024, 0.4611], ["Ge", 0.7059, 0.2244, 0.3803], ["O", 0.0193, 0.0228, 0.5945], ["O", 0.6949, 0.6522, 0.606], ["O", 0.2829, 0.1702, 0.6145], ["O", 0.8695, 0.4917, 0.7778], ["O", 0.1306, 0.3473, 0.7967], ["Ge", 0.9425, 0.0615, 0.3175], ["O", 0.8293, 0.3522, 0.4159], ["O", 0.1183, 0.8934, 0.462], ["O", 0.4793, 0.6851, 0.4671], ["O", 0.3921, 0.4886, 0.813], ["O", 0.9542, 0.3797, 0.8594], ["Si", 0.5693, 0.5301, 0.2758], ["Ge", 0.1132, 0.393, 0.8557], ["O", 0.4864, 0.3439, 0.6719], ["O", 0.3048, 0.306, 0.7442], ["Si", 0.1717, 0.0866, 0.5737], ["O", 0.8703, 0.8285, 0.7779], ["O", 0.1033, 0.8311, 0.7416], ["O", 0.2363, 0.9829, 0.3796], ["O", 0.6846, 0.3524, 0.8378], ["O", 0.28, 0.1663, 0.4445], ["O", 0.7414, 0.6237, 0.8361], ["O", 0.9999, 0.2463, 0.583], ["O", 0.7892, 0.2145, 0.3304], ["Ge", 0.079, 0.8205, 0.5189], ["O", 0.3852, 0.7867, 0.7023], ["Si", 0.6193, 0.3826, 0.7038], ["Si", 0.2449, 0.6701, 0.562], ["O", 0.5925, 0.2511, 0.2807], ["O", 0.5896, 0.9553, 0.4968], ["Si", 0.5131, 0.2782, 0.3228], ["O", 0.1139, 0.6769, 0.2489], ["Si", 0.3873, 0.0384, 0.8226], ["Ge", 0.1654, 0.5756, 0.2787], ["Si", 0.3164, 0.2797, 0.4864], ["Si", 0.2574, 0.0152, 0.4366], ["O", 0.617, 0.7771, 0.5467], ["O", 0.6543, 0.352, 0.1932], ["Si", 0.2633, 0.1511, 0.7513], ["Si", 0.1326, 0.7758, 0.7919], ["O", 0.3806, 0.7641, 0.5348], ["O", 0.7159, 0.471, 0.4624], ["O", 0.9065, 0.4273, 0.5767], ["Si", 0.9063, 0.2967, 0.2905], ["Si", 0.6285, 0.1391, 0.7552], ["O", 0.9764, 0.2029, 0.2839], ["Ge", 0.0227, 0.3875, 0.5529], ["O", 0.3379, 0.1359, 0.7984], ["Si", 0.3983, 0.6155, 0.8428], ["O", 0.0072, 0.738, 0.8287], ["O", 0.7481, 0.1748, 0.6186], ["Si", 0.086, 0.5638, 0.472], ["O", 0.6412, 0.4954, 0.7447], ["Si", 0.8304, 0.4919, 0.4234], ["O", 0.2939, 0.6762, 0.3205], ["O", 0.5358, 0.4286, 0.3216], ["O", 0.2877, 0.5238, 0.7311], ["O", 0.1618, 0.6575, 0.7742], ["Si", 0.5209, 0.7977, 0.5095], ["Ge", 0.9125, 0.2295, 0.6386], ["O", 0.5979, 0.2553, 0.7366], ["Ge", 0.891, 0.4686, 0.6375], ["Ge", 0.8054, 0.6145, 0.5764], ["Si", 0.4133, 0.7752, 0.6456], ["O", 0.2159, 0.9451, 0.283], ["Si", 0.2783, 0.414, 0.7705], ["O", 0.8852, 0.8561, 0.876], ["O", 0.7998, 0.5356, 0.3721], ["O", 0.4881, 0.1373, 0.6347], ["Ge", 0.0027, 0.9048, 0.7366], ["O", 0.0235, 0.4457, 0.3081], ["O", 0.1105, 0.2759, 0.8968], ["O", 0.6945, 0.4513, 0.5553], ["O", 0.6334, 0.0588, 0.7077], ["O", 0.1814, 0.9514, 0.5583], ["O", 0.3068, 0.1016, 0.7028], ["H", 0.5167, 0.0473, 0.2109], ["H", 0.8854, 0.7769, 0.2328], ["H", 0.3138, 0.5252, 0.2421], ["H", 0.5804, 0.4177, 0.2102], ["H", 0.1913, 0.3137, 0.9164], ["H", 0.5095, 0.1714, 0.8814], ["H", 0.9455, 0.9518, 0.8756], ["H", 0.6023, 0.6879, 0.8738]]}, "structure_after_r2scan": {"lattice_angstrom": [[11.46, 0.0, 0.0], [-5.73, 9.924, 0.0], [0.0, 0.0, 27.515]], "sites_fractional": [["Mo", 0.0964, 0.6339, 0.0469], ["Se", 0.7641, 0.3004, 0.986], ["Se", 0.7655, 0.3017, 0.1064], ["Mo", 0.2633, 0.9674, 0.047], ["Se", 0.9305, 0.6345, 0.9862], ["Se", 0.9291, 0.6333, 0.1073], ["Mo", 0.0965, 0.1334, 0.0472], ["Se", 0.7628, 0.8001, 0.9866], ["Se", 0.7637, 0.8001, 0.1076], ["Mo", 0.2633, 0.4684, 0.0477], ["Se", 0.9294, 0.1326, 0.9866], ["Se", 0.9301, 0.1341, 0.1075], ["Mo", 0.4296, 0.8009, 0.0474], ["Se", 0.0977, 0.4677, 0.9866], ["Se", 0.0958, 0.4672, 0.1077], ["Mo", 0.4319, 0.3022, 0.0471], ["Se", 0.0972, 0.9675, 0.9865], ["Se", 0.0967, 0.9671, 0.1075], ["Mo", 0.5962, 0.6339, 0.047], ["Se", 0.2646, 0.3022, 0.9878], ["Se", 0.2641, 0.3009, 0.1077], ["Mo", 0.7634, 0.9668, 0.0471], ["Se", 0.429, 0.6346, 0.9874], ["Se", 0.4304, 0.6344, 0.1081], ["Mo", 0.5983, 0.1341, 0.0468], ["Se", 0.2633, 0.8007, 0.9867], ["Se", 0.2624, 0.8006, 0.1077], ["Mo", 0.7635, 0.4676, 0.0464], ["Se", 0.4315, 0.135, 0.9871], ["Se", 0.4312, 0.1345, 0.1072], ["Mo", 0.9303, 0.8007, 0.0468], ["Se", 0.5969, 0.4684, 0.9861], ["Se", 0.5978, 0.4683, 0.1071], ["Mo", 0.9308, 0.3005, 0.0465], ["Se", 0.5966, 0.9664, 0.9866], ["Se", 0.5972, 0.9672, 0.1074], ["O", 0.5207, 0.9309, 0.6278], ["Ge", 0.4519, 0.6867, 0.3411], ["Ge", 0.8277, 0.6854, 0.3389], ["O", 0.0163, 0.425, 0.4959], ["O", 0.7565, 0.4403, 0.6724], ["O", 0.2289, 0.2137, 0.5342], ["O", 0.2807, 0.7232, 0.6231], ["O", 0.6323, 0.1451, 0.208], ["Si", 0.7469, 0.8885, 0.3533], ["Si", 0.6424, 0.3864, 0.5088], ["O", 0.2047, 0.525, 0.5638], ["O", 0.4887, 0.3572, 0.5071], ["Si", 0.3637, 0.5722, 0.4462], ["O", 0.4249, 0.7012, 0.8063], ["O", 0.114, 0.0274, 0.7627], ["O", 0.8595, 0.0354, 0.3767], ["O", 0.2632, 0.5192, 0.8736], ["Si", 0.9079, 0.7773, 0.8303], ["O", 0.9558, 0.8953, 0.6764], ["O", 0.3977, 0.5709, 0.3899], ["O", 0.519, 0.7131, 0.635], ["O", 0.9274, 0.7481, 0.5339], ["O", 0.9917, 0.8311, 0.2247], ["O", 0.2386, 0.6051, 0.4529], ["Si", 0.2357, 0.0597, 0.3295], ["Si", 0.6618, 0.7782, 0.6048], ["O", 0.235, 0.5228, 0.2382], ["O", 0.5384, 0.0584, 0.8013], ["Ge", 0.0809, 0.8094, 0.2713], ["Si", 0.6979, 0.2942, 0.2323], ["O", 0.3204, 0.4263, 0.4715], ["Si", 0.9354, 0.9977, 0.6427], ["O", 0.7613, 0.7638, 0.3752], ["O", 0.3699, 0.2005, 0.3206], ["O", 0.5856, 0.2736, 0.3752], ["O", 0.1076, 0.083, 0.3321], ["O", 0.0013, 0.6151, 0.4472], ["Ge", 0.746, 0.4966, 0.8075], ["O", 0.962, 0.1306, 0.6742], ["O", 0.852, 0.3303, 0.2462], ["Ge", 0.3253, 0.6639, 0.7543], ["O", 0.8193, 0.9247, 0.2984], ["O", 0.371, 0.0054, 0.8767], ["O", 0.5062, 0.6363, 0.2912], ["O", 0.5367, 0.4832, 0.2259], ["O", 0.2848, 0.8892, 0.7924], ["O", 0.6499, 0.0994, 0.4168], ["Ge", 0.57, 0.0897, 0.4712], ["O", 0.9997, 0.7765, 0.3283], ["Ge", 0.8563, 0.3524, 0.822], ["O", 0.1465, 0.6978, 0.527], ["O", 0.9458, 0.6466, 0.6238], ["O", 0.7797, 0.924, 0.6249], ["O", 0.7997, 0.209, 0.7854], ["O", 0.9861, 0.4052, 0.6725], ["O", 0.7476, 0.6423, 0.2829], ["O", 0.5305, 0.6337, 0.8808], ["O", 0.6371, 0.241, 0.5049], ["Si", 0.4087, 0.1953, 0.6606], ["Ge", 0.6111, 0.0855, 0.6552], ["O", 0.5885, 0.8454, 0.3578], ["O", 0.396, 0.0214, 0.4641], ["Ge", 0.7208, 0.2449, 0.3819], ["O", 0.0407, 0.0429, 0.5977], ["O", 0.7202, 0.6766, 0.6085], ["O", 0.3049, 0.1843, 0.619], ["O", 0.8938, 0.4964, 0.7855], ["O", 0.129, 0.344, 0.794], ["Ge", 0.9571, 0.0782, 0.3211], ["O", 0.8445, 0.3709, 0.4183], ["O", 0.1362, 0.9106, 0.4651], ["O", 0.4934, 0.701, 0.4709], ["O", 0.3909, 0.4577, 0.8091], ["O", 0.9716, 0.3695, 0.8657], ["Si", 0.58, 0.5481, 0.2769], ["Ge", 0.1214, 0.3649, 0.8571], ["O", 0.4997, 0.3477, 0.6817], ["O", 0.2794, 0.2753, 0.7402], ["Si", 0.1936, 0.1049, 0.5777], ["O", 0.8711, 0.8072, 0.7755], ["O", 0.0772, 0.7778, 0.7304], ["O", 0.2533, 0.002, 0.382], ["O", 0.7072, 0.3534, 0.8439], ["O", 0.295, 0.1833, 0.4482], ["O", 0.7749, 0.6324, 0.8444], ["O", 0.0141, 0.2621, 0.5878], ["O", 0.8053, 0.2318, 0.3332], ["Ge", 0.0989, 0.8386, 0.5219], ["O", 0.4015, 0.7811, 0.7077], ["Si", 0.6367, 0.3896, 0.7117], ["Si", 0.2603, 0.6838, 0.5664], ["O", 0.6138, 0.2798, 0.2822], ["O", 0.6005, 0.9716, 0.4995], ["Si", 0.5293, 0.3014, 0.324], ["O", 0.1273, 0.6924, 0.2542], ["Si", 0.391, 0.0271, 0.8194], ["Ge", 0.1823, 0.5933, 0.2828], ["Si", 0.3342, 0.2975, 0.4898], ["Si", 0.2738, 0.0333, 0.4388], ["O", 0.6364, 0.7976, 0.5486], ["O", 0.7018, 0.4107, 0.1995], ["Si", 0.2706, 0.1343, 0.753], ["Si", 0.1384, 0.7604, 0.7821], ["O", 0.3968, 0.7777, 0.5398], ["O", 0.7347, 0.4896, 0.4664], ["O", 0.915, 0.4358, 0.5819], ["Si", 0.9245, 0.3156, 0.2937], ["Si", 0.6504, 0.1436, 0.7615], ["O", 0.992, 0.2196, 0.2876], ["Ge", 0.0337, 0.4012, 0.5571], ["O", 0.3616, 0.1445, 0.7992], ["Si", 0.4068, 0.5813, 0.844], ["O", 0.0386, 0.7561, 0.8251], ["O", 0.7651, 0.1877, 0.6277], ["Si", 0.0999, 0.5784, 0.4759], ["O", 0.6579, 0.4952, 0.755], ["Si", 0.8468, 0.5111, 0.4261], ["O", 0.3084, 0.6946, 0.3254], ["O", 0.5483, 0.45, 0.3251], ["O", 0.2985, 0.5122, 0.7288], ["O", 0.1684, 0.6379, 0.7735], ["Si", 0.5359, 0.8148, 0.5125], ["Ge", 0.9319, 0.2462, 0.6445], ["O", 0.6232, 0.2583, 0.7388], ["Ge", 0.9047, 0.4827, 0.6426], ["Ge", 0.8258, 0.6316, 0.5795], ["Si", 0.4292, 0.7825, 0.6504], ["O", 0.225, 0.962, 0.2853], ["Si", 0.2737, 0.3947, 0.7676], ["O", 0.9213, 0.882, 0.8712], ["O", 0.8155, 0.5565, 0.3757], ["O", 0.5141, 0.1556, 0.6383], ["Ge", 0.0022, 0.8775, 0.7339], ["O", 0.0413, 0.4625, 0.313], ["O", 0.1132, 0.2217, 0.8822], ["O", 0.7105, 0.4692, 0.559], ["O", 0.642, 0.0539, 0.7145], ["O", 0.2011, 0.9688, 0.5617], ["O", 0.3231, 0.093, 0.7044], ["H", 0.5421, 0.1078, 0.1956], ["H", 0.8956, 0.7704, 0.2289], ["H", 0.3263, 0.5394, 0.242], ["H", 0.6341, 0.4422, 0.2088], ["H", 0.161, 0.2403, 0.9131], ["H", 0.4185, 0.0755, 0.9006], ["H", 0.987, 0.9768, 0.8703], ["H", 0.6174, 0.6479, 0.8707]]}, "definitions": "The barrier for holes is the channel's valence edge less the insulator's, and that for electrons is the insulator's conduction edge less the channel's. By our own rule, the glass's valence edge passes over one filled level for every 20 anions, which in oxides usually puts it 0.2 to 0.7 eV under the highest, and with nitrogen can put it further. Its conduction edge passes over up to as many empty levels that are spread over fewer than ten atoms.", "run_times": ["r²SCAN and HSE06 on the channel in our DFT code, 2 runs (3 to 12 atoms): 10 to 58 s each on 16 vCPUs (AMD EPYC).", "melt, quench and vibrations of the glass with PET-MAD, 6 runs (114 atoms): 1,279 to 2,424 s each on 4 vCPUs (AMD EPYC, Intel Xeon).", "r²SCAN relaxation of the glass in our DFT code, 6 runs (114 atoms): 92 to 279 s each on 16 vCPUs (AMD EPYC, Intel Xeon).", "levels of the glass in our DFT code, once with HSE06 and twice with dielectric-dependent PBE0, 6 runs (114 atoms): 265 to 495 s each on 16 vCPUs (AMD EPYC, Intel Xeon).", "melt and quench of the film with PET-MAD, 16 runs (147 atoms): 1,094 to 2,030 s each on 4 vCPUs (AMD EPYC, Intel Xeon).", "relaxation of the sheet on the film with PET-MAD and D3, 16 runs (183 atoms): 310 to 762 s each on 4 vCPUs (AMD EPYC, Intel Xeon).", "r²SCAN+rVV10 relaxation of the stack in our DFT code, 16 runs (183 atoms): 74 to 275 s each on 16 vCPUs (AMD EPYC)."]}